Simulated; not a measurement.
{"formula": "Ag2GaAl2", "space_group": "P-3m1", "property": "electric field gradients and quadrupole couplings", "method": {"name": "r²SCAN", "program": "dft", "known_error": "In our tests on 74 crystals, 83 quadrupole couplings of various elements lay typically 10% from the measured ones, and within 25% four times in five, though small ones can be far off."}, "notes": ["The gradients are for atoms at rest. Vzz is the tensor's principal value of largest size. A coupling is the size of eQVzz/h, for the isotope's tabulated quadrupole moment Q (Stone, IAEA, INDC(NDS)-0833, 2021)."], "caution": "Some of these results are doubtful; see the notes after them.", "structure": {"cell": {"a": 2.941, "c": 11.144}, "sites": [["Ag", "2d", "1/3", "2/3", 0.2064], ["Ga", "1a", 0, 0, 0], ["Al", "2d", "1/3", "2/3", 0.5969]], "relaxed_in": "r²SCAN", "starting_structure": "a calculated one from the Alexandria database"}, "values": {"sites": {"Ag": {"Vzz_1e21_V_per_m2": null}, "Ga": {"Vzz_1e21_V_per_m2": -2.81, "asymmetry": 0.0, "isotope": "69Ga", "quadrupole_coupling_size_MHz": 11.6, "highest_NQR_line_MHz": 5.8}, "Al": {"Vzz_1e21_V_per_m2": -1.08, "asymmetry": 0.0, "Vzz_axis": "along c", "isotope": "27Al", "quadrupole_coupling_size_MHz": 3.83, "highest_NQR_line_MHz": 1.15}}}, "ground_state": {"method": "r²SCAN", "program": "dft", "energy_above_hull_meV_per_atom": 78, "magnetic_order": "none"}, "notes_on_the_results": {"notes": ["In 10²¹ V/m², Vzz comes out as +0.2 (asymmetry 0.00) at Ag. That isn't given as a value, since it changes much with the k-points.", "By Löwdin's projections, Al's p orbital along the axis of Vzz holds 0.83 electrons, and the two across it 0.70 each on average. These counts move charge from anions to cations, so they compare only between sites with like neighbours, and to about 0.03 electron. In our tests an imbalance of under 0.2 electron followed the gradient poorly.", "At Ga, a coarser mesh of k-points may change the gradient by up to a quarter, or by 0.04 × 10²¹ V/m² where it is small."]}, "run_times": {"this_property": ["r²SCAN single point with electric field gradients (5 atoms, 6,075 k-points): 10 s on 16 vCPUs (AMD EPYC).", "r²SCAN single point with electric field gradients (5 atoms, 2,904 k-points): 25 s on 4 vCPUs (Intel Xeon).", "r²SCAN single point (5 atoms, 1,445 k-points): 23 s on 4 vCPUs (Intel Xeon).", "Together these used 5.9 vCPU-minutes."]}}